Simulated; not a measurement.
{"formula": "La2I3Cl3", "space_group": "P-6", "property": "spin–orbit splittings at the band edges", "method": {"name": "r²SCAN with spin–orbit coupling", "program": "dft", "known_error": "In our tests on 11 semiconductors with no atom heavier than tellurium, r²SCAN's split-off energies were typically 5% under the measured ones (in Carrier and Wei, arXiv:cond-mat/0403409), while its gaps are usually too narrow, and its spin splittings have had only one test against measurement (Sakano et al., arXiv:1205.3005)."}, "notes": ["The bands, and so the gap, were made self-consistent with spin–orbit coupling, with no atom moved.", "The remaining notes are on the crystal's structure and ground state.", "The gap of a halide in r²SCAN+rVV10 is typically 25 to 35% too narrow, by our tests.", "With spin–orbit coupling a gap in r²SCAN+rVV10 is usually too narrow, so it needn't be nearer the real one than the gap without."], "structure": {"cell": {"a": 8.081, "c": 4.488}, "sites": [["La", "1a", 0, 0, 0], ["La", "1d", "1/3", "2/3", 0.5], ["I", "3j", 0.0024, 0.4169, 0], ["Cl", "3k", 0.0114, 0.7662, 0.5]], "relaxed_in": "r²SCAN+rVV10", "starting_structure": "a calculated one from the Open Quantum Materials Database"}, "values": {"r²SCAN_gap_without_the_coupling_eV": 3.13, "r²SCAN_gap_with_the_coupling_eV": 2.85, "valence_top_at": "Γ", "conduction_bottom_at": "Γ", "valence_spin_splitting_meV": 0, "valence_spin_splitting_coefficient_α_eV_Å": "under 0.05", "conduction_spin_splitting_meV": 0, "conduction_spin_splitting_coefficient_α_eV_Å": "under 0.05"}, "ground_state": {"method": "r²SCAN+rVV10", "program": "dft", "energy_above_hull_meV_per_atom": 22, "magnetic_order": "none"}, "notes_on_the_results": {"notes": ["Without the coupling, the valence edge at Γ has three levels within 81 meV. With it, the second pair of levels there lies 34 meV lower than the first, and the third 867 meV lower. The closest fit to one threefold level has a split-off energy of 847 meV. That doesn't count as a value, since without the coupling another level lies 738 meV lower, and the coupling here may be strong enough to mingle the two.", "Without the coupling, the conduction edge isn't a threefold level that lies clear of the other bands, so it gets no split-off energy.", "Spins at the valence edge: the band's two branches lie within 1 meV of each other. Near Γ they have no splitting that is linear in k, or one with a coefficient under 0.05 eV Å. The fit gives about 0.028, which is too small to be resolved here.", "Spins at the conduction edge: the band's two branches lie within 1 meV of each other. Near Γ they have no splitting that is linear in k, or one with a coefficient under 0.05 eV Å."]}, "run_times": {"this_property": ["r²SCAN single point, 2 runs (8 atoms): 12 s (225 k-points) and 13 s (45 k-points) on 4 vCPUs (Intel Xeon).", "r²SCAN single point with band energies, 2 runs (8 atoms, 45 k-points): 5 s (bands at 3 k-points) and 27 s (bands at 57 k-points) on 4 vCPUs.", "r²SCAN+SOC single point with band energies (8 atoms, 45 k-points, with a search for the band edges over many further k-points): 3 s on one H100 GPU.", "Together these used 3.8 vCPU-minutes and 3 s of an H100."]}}